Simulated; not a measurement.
{"formula": "NaPb2ScCl8", "space_group": "P2/m", "property": "refractive index and optical absorption", "method": {"name": "r²SCAN+rVV10 by independent particles, moved to HSE06's gap, without excitons, local fields, phonons or spin–orbit coupling", "program": "dft", "known_error": "In our tests on 54 crystals with direct gaps over 1.2 eV, it missed the refractive index measured below the gap by 3% on average, while Abbe numbers were about a quarter too high, and absorption near the edge was often only half the measured."}, "notes": ["If p, d or f levels of Pb form a band edge, spin–orbit coupling mixes them, which can brighten a weak or forbidden transition, though not one that parity forbids, and can shrink the spread between polarisations.", "The onsets share the error of HSE06's gap. In our tests on ten halides of Tl or Pb, HSE06 without spin–orbit coupling missed the measured gap by 0.3 eV on average, either way.", "In our tests on five halides of Tl or Pb, HSE06's gap with the coupling was 0.4 to 1.0 eV narrower than the measured one.", "Coordinates of k are in the reciprocal axes of the conventional cell.", "The remaining notes are on the crystal's structure and ground state.", "The gap of a halide in r²SCAN+rVV10 is typically 25 to 35% too narrow, by our tests.", "With spin–orbit coupling a gap in r²SCAN+rVV10 is usually too narrow, so it needn't be nearer the real one than the gap without."], "caution": "Some of these results are doubtful; see the notes after them.", "values": {"refractive_index_at_long_wavelengths": 1.9, "electronic_permittivity": 3.62, "refractive_index_at_589_nm": 1.96, "refractive_index_at_589_nm_by_polarisation": {"at 33° from c": 1.95, "at 33° from a": 1.96, "along b": 1.96}, "birefringence_at_long_wavelengths": 0.014, "birefringence_at_589_nm": 0.012, "abbe_number": 23, "onset_of_direct_absorption_at_1_per_μm_eV": 4.3, "onset_above_band_gap_eV": 0.09, "onset_of_direct_absorption_at_10_per_μm_eV": 4.56, "direct_absorption_at_589_nm_per_μm": 0, "efficiency_of_an_ideal_solar_cell_0.5_μm_thick_by_direct_absorption_percent": 0.0}, "structure": {"cell": {"a": 6.236, "b": 8.215, "c": 6.558, "beta": 90.47}, "sites": [["Na", "1a", 0, 0, 0], ["Pb", "2l", 0.5, 0.2515, 0.5], ["Sc", "1b", 0, 0.5, 0], ["Cl", "2m", 0.2534, 0, 0.6581], ["Cl", "2n", 0.2116, 0.5, 0.6794], ["Cl", "4o", 0.2322, 0.2769, 0.1377]], "relaxed_in": "r²SCAN+rVV10", "starting_structure": "a calculated one from the Alexandria database"}, "ground_state": {"method": "r²SCAN+rVV10", "program": "dft", "energy_above_hull_meV_per_atom": 53, "magnetic_order": "none"}, "notes_on_the_results": {"notes": ["Every transition is moved up by 0.87 eV, which makes the least direct gap 4.26 eV, as in HSE06. The band gap in HSE06 is 4.20 eV, and without phonons nothing is absorbed between the two.", "The transition across r²SCAN+rVV10's least direct gap, at the zone-boundary point k = (0.5, 0, 0), is forbidden or nearly so: its Kane energy 2|p|²/m is under 0.01 eV. The first transition at that point whose mean Kane energy is 1 eV or more lies 0.46 eV higher.", "Some polarisation reaches 1 per μm at 4.27 eV, and at 4.61 eV all of them do, a spread of 0.34 eV. The first polarisation lies at 31° from c and the last along b, 90° apart.", "Up to 11 eV, the mean ε₂, smoothed by 0.1 eV, has peaks of 2.0 at 4.8 eV, 4.8 at 5.9 eV and 6.2 at 7.2 eV.", "Spin–orbit coupling, which is left out, narrows the least direct gap by 0.44 eV, and may move the onsets by as much."]}, "run_times": {"this_property": ["HSE06 single point with band energies (12 atoms, 16 k-points, bands at 6 k-points): 20 s on 16 vCPUs (Intel Xeon).", "r²SCAN+rVV10 single point with independent-particle optics (12 atoms, 54 k-points, 117 bands, k·p interpolation between the k-points): 90 s on 4 vCPUs (Intel Xeon).", "r²SCAN+rVV10 single point with independent-particle optics (12 atoms, 54 k-points, 1 k-point for the optics, 31 empty bands): 48 s on 4 vCPUs (Intel Xeon).", "Together these used 15 vCPU-minutes."]}}